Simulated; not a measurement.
{"material": "amorphous Ge₂₃Se₆₈Te₉", "family": "infrared chalcogenide glasses", "design": {"base": "Se", "second": "Te", "second_percent": 9, "third": "Ge", "third_percent": 23, "fourth": null, "fourth_percent": 0}, "nominal_atomic_percent": {"Ge": 23.0, "Se": 68.0, "Te": 9.0}, "method": "One cell of this glass, which learned potentials quenched from the melt and DFT then relaxed. One cell's values scatter about the glass's. The melts were cooled under a load, which was chosen to bring six trial glasses near their measured densities. So fast a quench leaves more disorder than a real glass has, and the composition may really crystallise or unmix. VASP then calculated the cells in r²SCAN+rVV10 at one k-point, without spin. A cell counts as relaxed if no force is over 0.15 eV/Å. A learned potential proposes how the ions follow a strain or a field, and directions in which it slides are pinned. That can leave one cell's modulus a fifth too high. The moduli are Voigt's averages, an upper bound. Neighbours are counted within 0.4 Å of the sum of their covalent radii but not across four-membered rings, and their means are over the atoms. The mean bond length averages each kind of bond's median. The formation energy is from the elements' crystals and molecules, whose runs had their own cutoff and k-meshes, with no correction. The electrons' responses are plain r²SCAN's. The spectrum is of independent electrons on a finer mesh, with the empty bands raised by HSE06's shift. Tauc's line is fitted where α is 100,000 to 400,000 per cm. The index is at 1550 nm, from that spectrum alone. The index leaves out the defects' absorption, below the Tauc gap or under 0.25 eV in r²SCAN. A nearly gapless cell's index can be a fifth from the others'.", "check_against_measurements": {"summary": "Against measurements on chalcogenide films and glasses, this method's mean error, and its root-mean-square error in a change, were: density 3% low and 4% (32 cases, and 1 with no value); Young's modulus 14% low and 20% (32 cases); index 7% high and 11% (18 cases); dielectric constant κ 4% high and 24% (8 cases, and 2 with no value); Tauc gap 22% low and 29% (27 cases). Over amorphous materials of all sorts, they were 1% high and 2% for 50 bond lengths, and 1% high and 13% for 53 coordination numbers. Between like materials the Tauc gap did no better than predicting no change. There were too few cases to judge dielectric constant κ. No formation energy or thermal conductivity was compared.", "properties": {"density": {"bar": "met", "least_change_taken_as_resolved": "10%"}, "Young's modulus": {"bar": "missed, with an error in a change of 20%, against a bar of 13% and 44% for predicting no change", "least_change_taken_as_resolved": "22%"}, "refractive index": {"bar": "missed, with an error in a change of 11%, against a bar of 3.5% and 22% for predicting no change", "least_change_taken_as_resolved": "13%"}, "mean bond length": {"bar": "missed, with an error in a change of 2.7% among films, against a bar of 2% and 22% for predicting no change", "least_change_taken_as_resolved": "4%"}, "mean coordination number": {"bar": "missed, with an error in a change of 13% (15% among films), against a bar of 10% and 69% for predicting no change", "least_change_taken_as_resolved": "17%"}}, "failed": {"Tauc gap, between like materials": "an error in a change of 29%, against a bar of 9% and 24% for predicting no change"}}, "atoms_in_the_cell": {"Ge": 23, "Se": 68, "Te": 9}, "density_g_per_cm3": 4.28, "youngs_modulus_gpa": 12.498, "mean_coordination": 2.46, "mean_bond_length_angstrom": 2.406, "formation_energy_ev_per_atom": -0.121, "static_dielectric_constant": 8.442, "refractive_index": 2.536, "tauc_gap_ev": 1.68, "bulk_modulus_gpa": 9.816, "shear_modulus_gpa": 4.853, "electronic_dielectric_constant": 6.306, "hse06_gap_between_levels_at_gamma_ev": 1.902, "failures": [], "structure_from_the_learned_potential": {"cubic_cell_side_angstrom": 14.681, "positions_angstrom": {"Ge": [[14.544, 5.547, 11.628], [0.636, 9.524, 6.13], [14.266, 8.646, 13.645], [6.87, 9.7, 10.362], [0.491, 12.271, 7.508], [9.45, 11.78, 9.181], [1.663, 6.943, 4.856], [11.439, 4.221, 2.232], [7.999, 1.05, 14.069], [7.124, 4.051, 12.131], [12.303, 3.27, 10.046], [5.271, 14.148, 0.704], [13.455, 2.369, 4.468], [1.74, 13.999, 0.532], [1.261, 3.365, 9.534], [5.371, 5.585, 14.074], [9.152, 4.871, 8.888], [3.13, 6.394, 1.935], [9.204, 8.653, 2.979], [9.103, 7.244, 6.105], [9.581, 13.478, 6.273], [0.233, 13.187, 12.705], [3.338, 13.376, 3.601]], "Se": [[1.188, 10.133, 8.371], [2.186, 12.209, 13.682], [4.979, 10.21, 11.742], [12.171, 5.227, 11.41], [7.233, 9.5, 3.943], [1.137, 13.271, 2.704], [13.903, 3.381, 8.308], [0.029, 0.442, 14.068], [4.872, 12.308, 2.131], [6.777, 1.14, 1.409], [7.322, 13.714, 5.65], [10.225, 11.248, 5.796], [10.568, 0.361, 4.798], [7.062, 1.703, 11.924], [13.323, 3.4, 1.03], [2.484, 9.165, 4.711], [12.847, 1.373, 11.384], [5.038, 5.122, 11.767], [10.916, 10.441, 7.893], [10.798, 8.067, 4.649], [9.982, 14.001, 8.566], [10.972, 6.261, 1.076], [0.924, 3.442, 11.86], [12.867, 11.988, 12.869], [14.035, 11.442, 5.585], [12.105, 4.353, 4.52], [7.112, 11.586, 8.946], [2.354, 13.675, 6.971], [1.085, 13.576, 10.511], [9.642, 2.709, 2.145], [5.892, 13.189, 13.292], [3.383, 8.464, 0.766], [10.313, 6.819, 8.104], [8.823, 5.433, 11.167], [10.12, 1.982, 14.519], [0.366, 9.879, 0.829], [8.306, 5.205, 5.205], [7.434, 4.478, 14.429], [7.28, 8.788, 6.243], [3.479, 4.614, 0.432], [0.93, 2.934, 5.32], [9.898, 10.149, 1.253], [2.509, 5.25, 8.892], [12.693, 0.594, 5.846], [2.489, 1.387, 9.114], [11.971, 8.432, 12.936], [6.459, 7.732, 9.112], [3.505, 8.582, 10.874], [4.114, 0.883, 4.167], [10.342, 2.82, 8.765], [3.932, 2.375, 7.541], [0.731, 6.701, 9.714], [0.498, 6.476, 13.721], [4.75, 6.47, 3.719], [5.907, 1.391, 8.455], [9.94, 11.293, 11.44], [14.408, 7.323, 6.169], [0.942, 6.084, 2.763], [3.496, 12.129, 5.627], [8.754, 6.652, 1.75], [3.447, 0.899, 0.347], [13.883, 13.481, 9.086], [3.502, 5.596, 5.537], [13.357, 1.424, 2.292], [8.227, 13.384, 13.629], [8.931, 9.164, 11.433], [11.544, 13.674, 13.862], [0.352, 9.97, 11.792]], "Te": [[13.099, 8.774, 10.631], [7.359, 1.518, 6.388], [7.042, 4.623, 7.33], [4.141, 8.654, 8.426], [2.386, 2.467, 3.255], [10.559, 0.301, 11.887], [5.851, 7.908, 0.476], [13.449, 9.251, 2.69], [11.765, 11.402, 2.425]]}}, "structure_relaxed_by_dft": {"cubic_cell_side_angstrom": 14.701, "positions_angstrom": {"Ge": [[14.546, 5.62, 11.64], [0.616, 9.648, 6.14], [14.291, 8.718, 13.677], [6.901, 9.495, 10.28], [0.489, 12.449, 7.466], [9.548, 11.65, 9.385], [1.632, 7.02, 4.904], [11.472, 4.193, 2.322], [8.024, 1.132, 14.1], [7.1, 4.032, 12.091], [12.317, 3.348, 10.024], [5.309, 14.161, 0.664], [13.497, 2.337, 4.571], [1.748, 13.863, 0.467], [1.245, 3.455, 9.478], [5.383, 5.584, 14.095], [9.136, 4.836, 8.803], [3.175, 6.461, 1.986], [9.25, 8.625, 2.943], [9.14, 7.187, 6.006], [9.642, 13.383, 6.474], [0.148, 13.159, 12.641], [3.372, 13.35, 3.567]], "Se": [[1.115, 10.31, 8.379], [2.097, 12.1, 13.574], [5.089, 10.203, 11.708], [12.161, 5.292, 11.408], [7.427, 9.692, 3.965], [1.183, 13.15, 2.662], [13.895, 3.504, 8.271], [14.64, 0.287, 14.163], [4.931, 12.304, 2.092], [6.731, 1.211, 1.384], [7.381, 13.631, 5.791], [10.236, 11.118, 6.047], [10.607, 0.239, 4.948], [7.049, 1.686, 11.918], [13.339, 3.332, 1.105], [2.5, 9.23, 4.756], [12.887, 1.499, 11.406], [4.993, 5.089, 11.793], [11.193, 10.473, 8.105], [10.862, 8.0, 4.587], [9.998, 13.921, 8.766], [11.02, 6.217, 1.129], [0.9, 3.498, 11.817], [12.749, 12.069, 12.649], [14.108, 11.599, 5.511], [12.177, 4.332, 4.608], [7.26, 11.377, 8.867], [2.421, 13.772, 6.942], [1.058, 13.706, 10.501], [9.663, 2.688, 2.227], [6.034, 13.221, 13.297], [3.419, 8.504, 0.771], [10.307, 6.77, 8.049], [8.738, 5.45, 11.06], [10.137, 2.089, 14.59], [0.348, 9.995, 0.822], [8.407, 5.097, 5.121], [7.482, 4.492, 14.375], [7.23, 8.626, 6.134], [3.537, 4.629, 0.518], [0.985, 2.879, 5.396], [9.947, 10.077, 1.19], [2.484, 5.368, 8.876], [12.742, 0.549, 5.961], [2.467, 1.467, 9.051], [11.962, 8.534, 13.138], [6.27, 7.618, 8.962], [3.48, 8.676, 10.918], [4.098, 0.867, 4.097], [10.35, 2.783, 8.79], [4.036, 2.425, 7.585], [0.696, 6.768, 9.71], [0.524, 6.54, 13.731], [4.735, 6.658, 3.823], [5.979, 1.441, 8.581], [9.683, 11.092, 11.702], [14.36, 7.46, 6.162], [0.971, 6.132, 2.793], [3.569, 12.182, 5.648], [8.773, 6.626, 1.715], [3.412, 0.777, 0.2], [13.92, 13.74, 9.016], [3.486, 5.683, 5.581], [13.413, 1.376, 2.403], [8.348, 13.488, 13.686], [8.957, 8.881, 11.36], [11.544, 13.81, 13.736], [0.193, 9.996, 11.72]], "Te": [[12.922, 8.661, 10.732], [7.375, 1.43, 6.464], [7.06, 4.629, 7.202], [3.992, 8.778, 8.447], [2.364, 2.484, 3.288], [10.542, 0.506, 11.86], [5.879, 7.916, 0.434], [13.467, 9.314, 2.689], [11.707, 11.386, 2.471]]}}, "run_times": ["melt and quench on a learned NEP in LAMMPS, and an anneal on PET-MAD-S 1.6, 6 runs (100 atoms): 855 to 1,400 s each on 4 vCPUs (AMD EPYC).", "r²SCAN+rVV10 relaxation in VASP, 6 runs (100 atoms): 320 to 1,471 s each on 16 vCPUs (AMD EPYC, Intel Xeon).", "r²SCAN response to a field in VASP, 4 runs (100 atoms): 1,056 to 2,818 s each on 16 vCPUs (AMD EPYC, Intel Xeon).", "r²SCAN+rVV10 force constants in VASP, 4 runs (100 atoms): 448 to 654 s each on 16 vCPUs (AMD EPYC).", "r²SCAN+rVV10 elastic constants in VASP, 6 runs (100 atoms): 786 to 1,167 s each on 16 vCPUs (AMD EPYC).", "HSE06 levels in VASP, 4 runs (100 atoms): 149 to 226 s each on 16 vCPUs (AMD EPYC).", "r²SCAN optical spectrum in VASP, 4 runs (100 atoms): 442 to 784 s each on 16 vCPUs (AMD EPYC)."]}